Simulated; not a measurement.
{"formula": "Ca2Bi10O17", "space_group": "Cm", "property": "band gap", "method": {"name": "HSE06, without phonons or spin–orbit coupling, but for the values that name the coupling", "program": "dft", "known_error": "In our tests on 150 semiconductors to which it gave 1 to 4 eV, HSE06 missed the measured gap by 0.3 eV on average, and was up to about 1 eV too narrow in ionic ones."}, "notes": ["The change that spin–orbit coupling makes to the gap is from HSE06 made self-consistent with it.", "In our tests on 16 gaps under 4 eV, HSE06 with the coupling was 0.2 eV narrower than measured on average, and it can be 1 eV narrower in an ionic crystal.", "Coordinates of k are in the reciprocal axes of the conventional cell."], "caution": "The crystal's structure or ground state is in some doubt; see the notes after the results.", "values": {"band_gap_eV": 2.14, "gap_type": "direct", "valence_top_at": "Γ", "conduction_bottom_at": "Γ", "least_direct_gap_eV": 2.14, "band_gap_with_spin_orbit_eV": 2.09, "gap_type_with_spin_orbit": "indirect, but nearly direct", "least_direct_gap_with_spin_orbit_eV": 2.11}, "structure": {"cell": {"a": 13.419, "b": 8.014, "c": 9.525, "beta": 103.23}, "sites": [["Ca", "2a", 0, 0, 0], ["Ca", "2a", 0.5017, 0, 0.0031], ["Bi", "2a", 0.1204, 0, 0.6908], ["Bi", "2a", 0.4016, 0, 0.3582], ["Bi", "2a", 0.621, 0, 0.682], ["Bi", "2a", 0.9223, 0, 0.3465], ["Bi", "4b", 0.1457, 0.2457, 0.3308], ["Bi", "4b", 0.2501, 0.2565, -0.0026], ["Bi", "4b", 0.3641, 0.2327, 0.6902], ["O", "2a", 0.0566, 0, 0.277], ["O", "2a", 0.1634, 0, 0.9174], ["O", "2a", 0.2762, 0, 0.6397], ["O", "2a", 0.3719, 0, 0.1427], ["O", "2a", 0.4733, 0, 0.7335], ["O", "2a", 0.6697, 0, 0.9123], ["O", "2a", 0.6761, 0, 0.3899], ["O", "2a", 0.851, 0, 0.1319], ["O", "2a", 0.9578, 0, 0.7416], ["O", "4b", 0.1002, 0.2732, 0.1129], ["O", "4b", 0.1967, 0.2575, 0.7425], ["O", "4b", 0.3959, 0.2389, 0.912], ["O", "4b", 0.4964, 0.22, 0.3883]], "relaxed_in": "r²SCAN+rVV10", "starting_structure": "a calculated one from the Materials Project"}, "ground_state": {"method": "r²SCAN+rVV10", "program": "dft", "energy_above_hull_meV_per_atom": 92, "band_gap_eV": 1.55, "band_gap_with_spin_orbit_eV": 1.5, "magnetic_order": "none"}, "notes_on_the_results": {"notes": ["The valence bands are as high at a point near k = (0, 0.29, 0.5), to within 0.01 eV.", "The remaining notes are on the crystal's structure and ground state.", "The crystal's relaxation moved far from the starting structure.", "Started from a learned potential's guess instead, DFT relaxes the crystal into another form, with space group Cm and 17.61 Å³ per atom, which is 22 meV per atom lower, and which the energy above the hull doesn't count."]}, "run_times": {"this_property": ["HSE06 single point with band energies, 2 runs (29 atoms): 42 s (8 k-points, bands at 1 k-point) and 49 s (18 k-points, bands at 5 k-points) on 16 vCPUs.", "HSE06+SOC single point with band energies (29 atoms, 8 k-points, bands at 1 k-point): 5.0 min on 32 vCPUs (Intel Xeon).", "Together these used 3.0 vCPU-hours."]}}